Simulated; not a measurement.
{"formula": "Nb2PtAl", "space_group": "P4/mmm", "property": "electric field gradients and quadrupole couplings", "method": {"name": "r²SCAN", "program": "dft", "known_error": "These runs use's own PAW data, which differ from the ground state's."}, "notes": ["The gradients are for atoms at rest. Vzz is the tensor's principal value of largest size. A coupling is the size of eQVzz/h, for the isotope's tabulated quadrupole moment Q (Stone, IAEA, INDC(NDS)-0833, 2021).", "Spin–orbit coupling is left out, which can move the gradients at and beside Pt. In our tests it moved some heavy elements' by next to nothing, and Bi's in Bi₂Se₃ by over half.", "We haven't compared a gradient at Pt with measurement, so the known error doesn't cover it."], "caution": "Some of these results are doubtful; see the notes after them.", "structure": {"cell": {"a": 3.841, "c": 4.422}, "sites": [["Nb", "2e", 0, 0.5, 0.5], ["Pt", "1a", 0, 0, 0], ["Al", "1c", 0.5, 0.5, 0]], "relaxed_in": "r²SCAN", "starting_structure": "a calculated one from the Alexandria database"}, "values": {"sites": {"Nb": {"Vzz_1e21_V_per_m2": -3.42, "asymmetry": 0.18, "isotope": "93Nb", "quadrupole_coupling_size_MHz": 26.4, "highest_NQR_line_MHz": 4.39}, "Pt": {"Vzz_1e21_V_per_m2": -20.7, "asymmetry": 0.0, "Vzz_axis": "along c"}, "Al": {"Vzz_1e21_V_per_m2": -2.09, "asymmetry": 0.0, "isotope": "27Al", "quadrupole_coupling_size_MHz": 7.42, "highest_NQR_line_MHz": 2.23}}}, "ground_state": {"method": "r²SCAN", "program": "dft", "energy_above_hull_meV_per_atom": 80, "magnetic_order": "none"}, "notes_on_the_results": {"notes": ["By Löwdin's projections in the DFT code, Pt's d orbitals hold 8.89 electrons, and dxy + dx²−y² − (dxz + dyz)/2 − dz² is +0.06, with z along the axis of Vzz. These counts move charge from anions to cations, so they compare only between sites with like neighbours, and to about 0.03 electron. A positive imbalance makes Vzz more positive, but uneven p orbitals, which aren't counted, often outweigh it.", "The gradient at Pt is what is left of large parts that cancel.", "At Nb and Al, a coarser mesh of k-points may change the gradient by up to a quarter, or by 0.04 × 10²¹ V/m² where it is small."]}, "run_times": {"this_property": ["r²SCAN single point with electric field gradients (4 atoms, 14,994 k-points): 1.7 min on 4 vCPUs (Intel Xeon).", "r²SCAN single point with electric field gradients on a coarser k-mesh as a check (4 atoms, 5,850 k-points): 35 s on 4 vCPUs (Intel Xeon).", "r²SCAN single point (4 atoms, 3,168 k-points): 16 s on 4 vCPUs (AMD EPYC).", "Together these used 10 vCPU-minutes."]}}